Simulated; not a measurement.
{"formula": "K2Ca2BiP", "space_group": "P4mm", "property": "band gap", "method": {"name": "HSE06, without phonons or spin–orbit coupling, but for the values that name the coupling", "program": "dft", "known_error": "In our tests on 56 compounds of Tl, Pb or Bi, HSE06 without spin–orbit coupling missed the measured gap by 0.5 eV on average, and was usually too wide."}, "notes": ["The change that spin–orbit coupling makes to the gap is from HSE06 made self-consistent with it.", "In our tests on 16 gaps under 4 eV, HSE06 with the coupling was 0.2 eV narrower than measured on average, and it can be 1 eV narrower in an ionic crystal."], "structure": {"cell": {"a": 5.155, "c": 7.962}, "sites": [["K", "1a", 0, 0, 0], ["K", "1b", 0.5, 0.5, 0.256], ["Ca", "2c", 0.5, 0, 0.6556], ["Bi", "1a", 0, 0, 0.4255], ["P", "1b", 0.5, 0.5, 0.8239]], "relaxed_in": "r²SCAN+rVV10", "starting_structure": "a calculated one from the Open Quantum Materials Database"}, "values": {"band_gap_eV": 1.66, "gap_type": "indirect", "valence_top_at": "X", "conduction_bottom_at": "Γ", "least_direct_gap_eV": 1.73, "least_direct_gap_at": "Γ", "band_gap_with_spin_orbit_eV": 1.26, "gap_type_with_spin_orbit": "direct, or nearly so", "least_direct_gap_with_spin_orbit_eV": 1.26}, "ground_state": {"method": "r²SCAN+rVV10", "program": "dft", "energy_above_hull_meV_per_atom": 50, "band_gap_eV": 1.55, "band_gap_with_spin_orbit_eV": 1.17, "magnetic_order": "none"}, "run_times": {"this_property": ["HSE06 single point with band energies (6 atoms, 75 k-points, bands at 4 k-points): 18 s on 16 vCPUs (Intel Xeon).", "HSE06 single point (6 atoms, 32 k-points): 12 s on 16 vCPUs (Intel Xeon).", "HSE06+SOC single point (6 atoms, 32 k-points): 78 s on 16 vCPUs (Intel Xeon).", "Together these used 29 vCPU-minutes."]}}